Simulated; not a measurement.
{"formula": "BaUS3", "space_group": "Imma", "property": "band gap", "method": {"name": "HSE06, without phonons or spin–orbit coupling", "program": "dft", "known_error": "We have no test on such magnets, and in our tests on four magnetic dioxides of actinides HSE06 missed the measured gap by 0.3 eV on average."}, "notes": ["The least direct gap is taken within one spin.", "HSE06's band edges were sought on its k-mesh, at points where the ground state's bands lie at or near their edges, and where its own levels pointed to a narrower gap. So a place that symmetry doesn't fix is usually taken from those bands, and is only rough.", "HSE06 with spin–orbit coupling isn't set up here for magnets.", "Spin–orbit coupling, which is left out, splits a partly filled f shell, and may change this gap markedly.", "Coordinates of k are in the reciprocal axes of the conventional cell.", "The remaining notes are on the crystal's structure and ground state.", "A partly filled 5f shell has several states in r²SCAN, and a calculation can end in one that is up to 0.1 eV per atom above the lowest, with another gap and another ranking of the magnetic orders.", "The ground state's moments on uranium are the spins alone, without the orbital moments that spin–orbit coupling brings. The real moments on uranium, and their order, may be quite different, or they may vanish.", "r²SCAN puts the filled 5f levels of uranium too high and the empty ones too low, so the real gap may be much wider than r²SCAN's.", "r²SCAN+rVV10 can choose the wrong magnetic order, or give one to a crystal that really has none."], "caution": "The crystal's structure or ground state is in some doubt; see the notes after the results.", "values": {"band_gap_eV": 2.08, "gap_type": "indirect", "valence_top_at": "near k = (0, 0, 0.33)", "conduction_bottom_at": "Γ", "least_direct_gap_eV": 2.11, "least_direct_gap_at": "Γ", "band_gap_with_spin_orbit_eV": null}, "structure": {"cell": {"a": 7.295, "b": 10.317, "c": 7.492}, "sites": [["Ba", "4e", 0, 0.25, 0.485], ["U", "4a", 0, 0, 0], ["S", "4e", 0, 0.25, 0.904], ["S", "8g", 0.25, 0.0555, 0.25]], "relaxed_in": "r²SCAN+rVV10", "starting_structure": "a calculated one from the Alexandria database"}, "ground_state": {"method": "r²SCAN+rVV10", "program": "dft", "energy_above_hull_meV_per_atom": 30, "band_gap_eV": 0.38, "magnetic_order": "ferromagnetic", "kind_of_order_is_decided_in_this_method": false}, "notes_on_the_results": {"notes": ["At their nearest, the two edges' k-points lie 0.28 Å⁻¹ apart.", "Both edges belong to the majority spin.", "The remaining notes are on the crystal's structure and ground state.", "Another structure of this formula, a measured one (COD 1562720) in space group Pnma, lies 18 meV per atom below the crystal.", "The magnetic order is undecided, since the states that were compared may fill their orbitals differently.", "The gap depends on the magnetic order: on the k-points of the final runs in r²SCAN+rVV10, an order with opposed spins at +12.4 meV per U has a gap about 0.4 eV wider than the given order's."]}, "run_times": {"this_property": ["HSE06 single point with band energies, 2 runs (10 atoms, 3×3×3 k-mesh, bands at 7 k-points, spin-polarised): 4.4 to 9.8 min each on 16 vCPUs (Intel Xeon).", "PBEsol+U single point, 2 runs (10 atoms, 2×2×2 k-mesh, spin-polarised): 16 to 51 s each on 4 vCPUs (Intel Xeon).", "PBEsol+U search for the lowest filling of the orbitals (10 atoms, 2×2×2 k-mesh, spin-polarised, light settings): 44 s on 4 vCPUs (Intel Xeon).", "Together these used 3.9 vCPU-hours."]}}